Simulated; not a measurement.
{"material": "amorphous Hf₅₃La₄₇ oxynitride with 49% N", "family": "amorphous high-κ oxides", "design": {"base": "Hf", "second": "La", "second_percent": 47, "third": null, "third_percent": 0, "fourth": null, "fourth_percent": 0, "nitrogen": 49}, "nominal_atomic_percent": {"Hf": 21.92, "La": 19.44, "N": 28.73, "O": 29.91}, "method": "One cell of this glass, which learned potentials quenched from the melt and DFT then relaxed. One cell's values scatter about the glass's. Springs kept the hot anions from pairing. So fast a quench leaves more disorder than a real glass has, and the composition may really crystallise or unmix. VASP then calculated the cells in r²SCAN+rVV10 at one k-point, without spin. A cell counts as relaxed if no force is over 0.15 eV/Å. A learned potential proposes how the ions follow a strain or a field, and directions in which it slides are pinned. That can leave one cell's modulus a fifth too high. The moduli are Voigt's averages, an upper bound. Neighbours are counted within 1.32 times the cation's usual distance to its three nearest anions, and their means are over the cations. The mean bond length averages each kind of bond's median. The formation energy is from the elements' crystals and molecules, whose runs had their own cutoff and k-meshes, with no correction. The electrons' responses are plain r²SCAN's. The spectrum is of independent electrons on a finer mesh, with the empty bands raised by HSE06's shift. Tauc's line is fitted where α is 30,000 to 200,000 per cm, and no gap is given where it ends well below the cells' lowest transitions. The index is at 633 nm, from ε∞ in a finite field, with that spectrum's dispersion.", "check_against_measurements": {"summary": "Against measurements on dense films and bulk glasses of oxides and oxynitrides, this method's mean error, and its root-mean-square error in a change, were: density 1% low and 5% (45 cases); Young's modulus 18% low and 21% (29 cases); index 1% high and 3% (34 cases); dielectric constant κ 3% low and 37% (76 cases); Tauc gap 13% low and 23% (31 cases, and 1 with no value). Over amorphous materials of all sorts, they were 1% high and 2% for 50 bond lengths, and 1% high and 13% for 53 coordination numbers. No formation energy or thermal conductivity was compared.", "properties": {"density": {"bar": "met", "least_change_taken_as_resolved": "12%"}, "Young's modulus": {"bar": "missed, with an error in a change of 21% (23% among films), against a bar of 11% and 64% for predicting no change", "least_change_taken_as_resolved": "26%"}, "refractive index": {"bar": "missed, with an error in a change of 4.1% among films, against a bar of 3.5% and 19% for predicting no change", "least_change_taken_as_resolved": "7%"}, "dielectric constant κ": {"bar": "missed, with an error in a change of 37% (45% among films), against a bar of 15% and 90% for predicting no change", "least_change_taken_as_resolved": "57%"}, "Tauc gap": {"bar": "missed, with an error in a change of 23%, against a bar of 9% and 39% for predicting no change", "least_change_taken_as_resolved": "26%"}, "mean bond length": {"bar": "missed, with an error in a change of 2.7% among films, against a bar of 2% and 22% for predicting no change", "least_change_taken_as_resolved": "4%"}, "mean coordination number": {"bar": "missed, with an error in a change of 13% (15% among films), against a bar of 10% and 69% for predicting no change", "least_change_taken_as_resolved": "17%"}}}, "known_limit": "In the comparison with measurements, five of nine films with much La or Zr had a calculated κ of 1.6 to 1.8 times the measured one, though two of LaLuO₃ had a third too little. So a rise in κ that comes from adding either may not be real.", "atoms_in_the_cell": {"Hf": 23, "La": 20, "N": 30, "O": 31}, "density_g_per_cm3": 8.163, "youngs_modulus_gpa": 102.115, "mean_coordination": 5.93, "mean_bond_length_angstrom": 2.317, "formation_energy_ev_per_atom": -2.66, "static_dielectric_constant": 30.158, "refractive_index": 2.462, "tauc_gap_ev": 2.973, "bulk_modulus_gpa": 101.232, "shear_modulus_gpa": 38.335, "electronic_dielectric_constant": 5.645, "hse06_gap_between_levels_at_gamma_ev": 2.98, "failures": [], "structure_from_the_learned_potential": {"cubic_cell_side_angstrom": 11.72, "positions_angstrom": {"Hf": [[1.967, 1.595, 4.385], [10.231, 0.042, 6.762], [8.619, 4.728, 11.015], [4.859, 11.707, 7.198], [8.221, 7.531, 4.835], [0.71, 5.924, 0.183], [7.705, 11.029, 8.604], [4.96, 2.701, 4.04], [9.709, 1.563, 9.84], [0.083, 8.033, 5.276], [3.889, 9.219, 4.862], [1.496, 10.247, 3.284], [5.497, 5.85, 5.093], [1.137, 8.289, 9.357], [1.137, 2.578, 7.271], [11.32, 4.85, 4.923], [11.501, 0.503, 1.316], [3.912, 10.372, 10.053], [11.218, 3.547, 1.49], [4.149, 2.996, 7.111], [10.072, 10.4, 3.802], [10.643, 1.865, 4.199], [6.034, 8.79, 7.482]], "La": [[1.731, 10.729, 6.893], [6.595, 8.911, 2.12], [9.807, 9.964, 11.092], [6.742, 5.437, 8.115], [5.574, 4.876, 1.132], [2.338, 4.76, 3.036], [11.151, 4.839, 8.919], [1.466, 1.123, 10.29], [6.885, 11.453, 4.454], [9.6, 8.056, 8.009], [8.075, 4.242, 3.405], [4.089, 11.678, 1.659], [2.42, 5.962, 6.729], [8.013, 1.022, 1.261], [3.109, 8.061, 0.811], [6.559, 7.817, 10.743], [10.283, 7.426, 2.06], [7.674, 2.429, 6.428], [3.579, 5.248, 10.079], [5.878, 1.884, 10.211]], "N": [[9.965, 2.116, 2.236], [6.341, 11.285, 2.003], [8.868, 1.141, 7.984], [0.747, 7.938, 7.393], [2.678, 5.568, 0.655], [8.978, 5.739, 9.106], [11.695, 5.441, 2.18], [10.77, 4.596, 11.395], [6.781, 10.777, 6.778], [4.808, 4.684, 3.545], [10.993, 0.369, 11.063], [11.523, 8.977, 3.342], [5.531, 11.336, 9.137], [3.025, 1.087, 7.758], [0.51, 3.179, 3.712], [4.624, 5.025, 6.753], [2.749, 11.399, 4.553], [4.09, 9.799, 6.883], [8.274, 2.745, 10.792], [8.483, 9.218, 3.759], [6.716, 2.349, 3.077], [0.226, 1.126, 6.055], [6.998, 7.371, 6.422], [10.117, 6.684, 4.988], [2.776, 3.01, 5.546], [11.57, 2.342, 8.929], [5.431, 1.639, 5.847], [0.339, 4.425, 6.714], [9.255, 0.399, 4.973], [7.585, 8.998, 8.941]], "O": [[9.695, 3.464, 5.009], [0.845, 2.225, 0.841], [4.575, 3.48, 11.181], [5.722, 9.446, 4.226], [1.186, 6.225, 4.74], [3.304, 9.395, 2.733], [9.806, 10.438, 8.319], [0.123, 0.197, 3.464], [1.801, 10.391, 9.342], [8.061, 5.069, 1.227], [2.638, 3.847, 8.41], [7.145, 4.559, 5.622], [7.085, 6.553, 3.59], [1.474, 11.049, 1.372], [1.265, 6.185, 9.844], [10.831, 9.904, 5.829], [3.046, 8.3, 10.207], [8.237, 11.707, 10.551], [9.859, 10.987, 1.764], [5.315, 7.349, 8.788], [8.465, 8.362, 0.579], [3.394, 2.064, 2.902], [6.552, 5.441, 10.622], [1.828, 9.022, 5.042], [0.478, 7.827, 0.53], [3.987, 7.229, 5.078], [4.792, 9.658, 11.699], [6.011, 3.01, 8.263], [5.282, 7.127, 0.99], [10.94, 8.369, 9.847], [3.606, 0.341, 11.08]]}}, "structure_relaxed_by_dft": {"cubic_cell_side_angstrom": 11.663, "positions_angstrom": {"Hf": [[2.046, 1.633, 4.343], [10.159, 11.638, 6.758], [8.621, 4.702, 10.941], [4.871, 11.64, 7.192], [8.128, 7.565, 4.798], [0.603, 5.966, 0.225], [7.669, 10.887, 8.624], [5.211, 2.874, 3.963], [9.692, 1.558, 9.812], [0.081, 7.988, 5.23], [3.891, 9.154, 4.856], [1.532, 10.194, 3.295], [5.467, 5.84, 5.021], [1.141, 8.266, 9.308], [1.074, 2.597, 7.184], [11.227, 4.856, 4.852], [11.532, 0.446, 1.292], [3.865, 10.385, 10.022], [11.212, 3.486, 1.47], [4.118, 2.958, 7.095], [10.057, 10.353, 3.773], [10.62, 1.838, 4.222], [5.978, 8.644, 7.371]], "La": [[1.726, 10.662, 6.883], [6.447, 8.919, 2.118], [9.855, 9.876, 11.006], [6.632, 5.386, 8.195], [5.605, 4.837, 1.154], [2.337, 4.776, 3.005], [11.172, 4.871, 8.872], [1.528, 1.285, 10.22], [6.883, 11.3, 4.533], [9.539, 7.926, 7.935], [8.224, 4.277, 3.214], [4.048, 0.092, 1.699], [2.426, 5.895, 6.694], [7.998, 1.002, 1.237], [3.037, 8.095, 0.831], [6.444, 7.849, 10.698], [10.058, 7.436, 2.03], [7.674, 2.457, 6.511], [3.525, 5.27, 10.107], [5.841, 1.858, 10.238]], "N": [[9.929, 2.1, 2.233], [6.247, 11.284, 2.179], [8.809, 1.051, 7.987], [0.789, 7.918, 7.355], [2.553, 5.609, 0.682], [8.941, 5.554, 9.008], [11.492, 5.432, 2.194], [10.75, 4.526, 11.308], [6.763, 10.631, 6.788], [4.626, 4.787, 3.461], [11.003, 0.392, 10.998], [11.492, 8.931, 3.339], [5.54, 11.27, 9.147], [3.081, 1.025, 7.767], [0.503, 3.161, 3.695], [4.652, 4.951, 6.7], [2.792, 11.349, 4.511], [4.066, 9.758, 6.869], [8.237, 2.7, 10.832], [8.468, 9.182, 3.614], [6.584, 2.742, 2.48], [0.193, 1.062, 6.059], [6.949, 7.126, 6.399], [9.996, 6.672, 4.957], [2.674, 3.03, 5.624], [11.482, 2.367, 8.877], [5.485, 1.582, 5.751], [0.286, 4.422, 6.649], [9.205, 0.386, 4.956], [7.523, 8.83, 8.835]], "O": [[9.622, 3.437, 5.002], [0.947, 2.174, 0.88], [4.508, 3.492, 11.133], [5.843, 9.128, 4.444], [1.147, 6.213, 4.725], [3.418, 9.356, 2.769], [9.777, 10.299, 8.344], [0.173, 0.181, 3.448], [1.764, 10.355, 9.327], [8.223, 5.35, 1.165], [2.617, 3.781, 8.42], [6.758, 4.102, 5.056], [7.08, 6.489, 3.563], [1.541, 10.91, 1.347], [1.288, 6.2, 9.831], [10.707, 9.795, 5.819], [3.063, 8.3, 10.181], [8.22, 11.596, 10.549], [9.88, 10.927, 1.733], [5.213, 7.279, 8.712], [8.323, 8.46, 0.523], [3.484, 2.149, 2.988], [6.542, 5.447, 10.583], [1.836, 8.987, 5.03], [0.347, 7.887, 0.538], [3.921, 7.168, 5.131], [4.74, 9.705, 0.025], [5.967, 2.939, 8.251], [5.188, 7.125, 0.976], [10.867, 8.157, 9.762], [3.616, 0.441, 11.027]]}}, "run_times": ["melt and quench on the learned potential PET-MAD-S 1.6 (with VASP's single points, to correct its pressure), 6 runs (99 to 104 atoms): 10,231 to 11,670 s each on 4 vCPUs (AMD EPYC).", "r²SCAN+rVV10 relaxation in VASP, 6 runs (99 to 104 atoms): 629 to 3,431 s each on 16 vCPUs (AMD EPYC).", "r²SCAN response to a field in VASP, 4 runs (99 to 104 atoms): 4,752 to 6,548 s each on 16 vCPUs (AMD EPYC).", "r²SCAN+rVV10 force constants in VASP, 4 runs (99 to 104 atoms): 1,161 to 1,715 s each on 16 vCPUs (AMD EPYC).", "r²SCAN+rVV10 elastic constants in VASP, 6 runs (99 to 104 atoms): 2,060 to 5,788 s each on 16 vCPUs (AMD EPYC, Intel Xeon).", "HSE06 levels in VASP, 4 runs (99 to 104 atoms): 375 to 658 s each on 16 vCPUs (AMD EPYC, Intel Xeon).", "r²SCAN optical spectrum in VASP, 4 runs (99 to 104 atoms): 1,284 to 1,600 s each on 16 vCPUs (AMD EPYC)."]}